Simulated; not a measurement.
{"formula": "Pb4Sn2Sb2O13", "space_group": "Imm2", "property": "band gap", "method": {"name": "HSE06, without phonons or spin–orbit coupling, but for the values that name the coupling", "program": "dft", "known_error": "In our tests on 31 oxides and halides of Zn, Cd, Ga, In, Ge, Sn or Sb, HSE06's gap was nearly always narrower than the measured one, by 0.55 eV on average."}, "notes": ["HSE06's band edges were sought on its k-mesh, at points where the ground state's bands lie at or near their edges, and where its own levels pointed to a narrower gap. So a place that symmetry doesn't fix is usually taken from those bands, and is only rough.", "The change that spin–orbit coupling makes to the gap is from HSE06 made self-consistent with it.", "Coordinates of k are in the reciprocal axes of the conventional cell."], "structure": {"cell": {"a": 7.475, "b": 7.519, "c": 10.606}, "sites": [["Pb", "4c", 0.2532, 0, 0], ["Pb", "4d", 0, 0.2508, 0.2519], ["Sn", "4c", 0.2504, 0, 0.5016], ["Sb", "4d", 0, 0.2508, 0.7523], ["O", "2a", 0, 0, 0.1226], ["O", "2a", 0, 0, 0.4225], ["O", "2a", 0, 0, 0.8195], ["O", "2b", 0, 0.5, 0.0783], ["O", "2b", 0, 0.5, 0.6865], ["O", "8e", 0.1909, 0.298, 0.8759], ["O", "8e", 0.1934, 0.2043, 0.6284]], "relaxed_in": "r²SCAN", "starting_structure": "a calculated one from the Materials Project"}, "values": {"band_gap_eV": 2.35, "gap_type": "indirect", "valence_top_at": "near k = (0.67, 0, 0)", "conduction_bottom_at": "Γ", "least_direct_gap_eV": 2.9, "least_direct_gap_at": "Γ", "band_gap_with_spin_orbit_eV": 2.22, "least_direct_gap_with_spin_orbit_eV": 2.78}, "ground_state": {"method": "r²SCAN", "program": "dft", "energy_above_hull_meV_per_atom": 0, "band_gap_eV": 1.74, "band_gap_with_spin_orbit_eV": 1.62, "magnetic_order": "none"}, "run_times": {"this_property": ["HSE06 single point with band energies, 2 runs (21 atoms): 32 s (3×3×3 k-mesh, bands at 5 k-points) and 32 s (16 k-points, bands at 1 k-point) on 16 vCPUs (Intel Xeon).", "HSE06+SOC single point with band energies (21 atoms, 16 k-points, bands at 1 k-point): 1.7 min on 32 vCPUs (Intel Xeon).", "Together these used 71 vCPU-minutes."]}}